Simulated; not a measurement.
{"formula": "Zr2Co2Al", "space_group": "Cmmm", "property": "magnetic ordering temperature, exchange couplings and magnons", "method": {"name": "r²SCAN linear response, with a classical Monte Carlo", "program": "The DFT code and UppASD 6.0.2"}, "notes": ["The spins are turned slightly, with all the electrons free to relax, and the energy is mapped on E = −Σ J e·e over pairs of unit vectors, so a positive J favours parallel spins.", "The Curie–Weiss temperature is much rougher than an ordering temperature, and can have the wrong sign where couplings compete.", "A coupling's neighbours are the number of such pairs that an atom of its first site has, on average.", "The remaining notes are on the crystal's structure and ground state.", "r²SCAN puts the magnetic metals Cr, Fe and Co too low in energy beside many of their compounds, so one that has been made can seem unstable, most of all where that element is among its competing phases.", "r²SCAN can give a metal moments that are too large, or that the real one lacks, and can choose the wrong order."], "caution": "Some of these results are doubtful; see the notes after them.", "values": {"neel_temperature_K": 420, "mean_field_temperature_K": 526, "curie_weiss_temperature_K": 66, "model_keeps_the_order": true, "magnon_bandwidth_meV": 684, "fastest_magnon_speed_km_per_s": 210, "slowest_magnon_speed_km_per_s": 73, "mean_spins_with_what_they_induce_μB": {"Co": 0.53}, "chief_couplings": [{"pair": "Co–Co", "distance_Å": 2.61, "neighbours": 2, "spins": "opposed", "J_meV": -10.7}, {"pair": "Co–Co", "distance_Å": 3.18, "neighbours": 2, "spins": "parallel", "J_meV": 24.3}, {"pair": "Co–Co", "distance_Å": 4.01, "neighbours": 2, "spins": "parallel", "J_meV": -0.14}, {"pair": "Co–Co", "distance_Å": 4.12, "neighbours": 4, "spins": "opposed", "J_meV": -6.1}, {"pair": "Co–Co", "distance_Å": 4.83, "neighbours": 1, "spins": "parallel", "J_meV": 3.1}, {"pair": "Co–Co", "distance_Å": 5.12, "neighbours": 4, "spins": "parallel", "J_meV": -1.8}, {"pair": "Co–Co", "distance_Å": 5.79, "neighbours": 2, "spins": "parallel", "J_meV": 1.9}, {"pair": "Co–Co", "distance_Å": 6.37, "neighbours": 2, "spins": "parallel", "J_meV": 7.8}]}, "structure": {"cell": {"a": 4.01, "b": 13.008, "c": 3.183}, "sites": [["Zr", "4i", 0, 0.1422, 0], ["Co", "4j", 0, 0.3143, 0.5], ["Al", "2c", 0.5, 0, 0.5]], "relaxed_in": "r²SCAN", "starting_structure": "a guess, made by putting other elements into a structure that a learned potential had relaxed, and scaling its cell"}, "ground_state": {"method": "r²SCAN", "program": "dft", "energy_above_hull_meV_per_atom": 124, "magnetic_order": "antiferromagnetic"}, "notes_on_the_results": {"notes": ["In this calculation it is a metal. The moment on Zr (0.19 μB) counts as induced, and not as a spin. Induced moments are by Hirshfeld's partitioning.", "All of one atom's couplings add up to: Co +136 meV. In such a sum each counts as positive where it favours this order. The model fades them out between 12 and 24 Å, and each sum is of the faded ones, though the chief couplings are given whole. In the model, parallel spins lie 60 meV per spin above this order, with the structure held.", "In the model this order is stable against every small turn, so no spiral, canting or other order lies lower.", "Moments this small change their size as they turn, which the model leaves out, so the temperatures may be wrong by a factor of two or more.", "The magnons are from linear spin-wave theory without anisotropy. The higher magnons would be broadened by the electrons' spin flips. The model holds these small moments at a fixed size, so its magnons may be far off.", "The response is on a k-mesh of 648 points, with a smearing of 0.1 eV.", "A metal's distant couplings converge slowly. In our test on 142 metals of up to 16 atoms, by the force theorem, a k-mesh 1.5 times as fine, with the couplings faded out by 36 Å, changed the mean-field temperature by a median 1%. It changed those stiffnesses and magnon speeds that we would give as values by a median 3%, and one in ten by over 14%, and it reversed the order's stability against small turns in 9 of the metals.", "The remaining notes are on the crystal's structure and ground state.", "Started from a learned potential's guess instead, DFT relaxes the crystal into another form, with space group Cmmm and 16.61 Å³ per atom, which is 21 meV per atom lower.", "Another structure of this formula, one from OQMD in space group Immm, lies 57 meV per atom below the crystal."]}, "run_times": {"this_property": ["r²SCAN single point (10 atoms, 80 k-points, spin-polarised, light settings): 10 s on 4 vCPUs (Intel Xeon).", "r²SCAN single point with exchange couplings (10 atoms, 648 k-points, spin-polarised): 6.9 min on 16 vCPUs (Intel Xeon).", "UppASD, classical Heisenberg Monte Carlo temperature scan with the model's ground state and spin waves (4 spins and 2,772 couplings per cell, supercells of some thousands of spins): 6.6 min on 4 vCPUs (AMD EPYC).", "Together these used 2.3 vCPU-hours."]}}